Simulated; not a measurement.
{"formula": "CeS3", "space_group": "Cmcm", "property": "electric field gradients and quadrupole couplings", "method": {"name": "r²SCAN+rVV10", "program": "dft", "known_error": "In our tests on 74 crystals, 83 quadrupole couplings of various elements lay typically 10% from the measured ones, and within 25% four times in five, though small ones can be far off."}, "notes": ["The gradients are for atoms at rest. Vzz is the tensor's principal value of largest size. A coupling is the size of eQVzz/h, for the isotope's tabulated quadrupole moment Q (Stone, IAEA, INDC(NDS)-0833, 2021). A site's number counts its element's sites in the structure's order.", "Spin–orbit coupling is left out, which can move the gradients at and beside Ce. In our tests it moved some heavy elements' by next to nothing, and Bi's in Bi₂Se₃ by over half.", "The remaining notes are on the crystal's structure and ground state.", "r²SCAN leaves the 4f electron of trivalent Ce at the Fermi level, which can make an insulator a metal. A partly filled 4f shell has several states in r²SCAN, and a calculation can end in one that is up to 0.1 eV per atom above the lowest."], "caution": "The crystal's structure or ground state is in some doubt; see the notes after the results.", "structure": {"cell": {"a": 5.424, "b": 18.162, "c": 4.043}, "sites": [["Ce", "4c", 0, 0.1748, 0.25], ["S", "4c", 0, 0.719, 0.25], ["S", "8g", 0.1894, 0.9149, 0.25]], "relaxed_in": "r²SCAN+rVV10", "starting_structure": "a calculated one from the Alexandria database"}, "values": {"sites": {"Ce": {"Vzz_1e21_V_per_m2": null}, "S1": {"Vzz_1e21_V_per_m2": -0.58, "asymmetry": 0.14, "Vzz_axis": "along c", "isotope": "33S", "quadrupole_coupling_size_MHz": 0.968, "highest_NQR_line_MHz": 0.486}, "S2": {"Vzz_1e21_V_per_m2": 21.9, "asymmetry": 0.02, "Vzz_axis": "towards a neighbouring S", "isotope": "33S", "quadrupole_coupling_size_MHz": 36.7, "highest_NQR_line_MHz": 18.4}}}, "ground_state": {"method": "r²SCAN+rVV10", "program": "dft", "energy_above_hull_meV_per_atom": 6, "magnetic_order": "none"}, "notes_on_the_results": {"notes": ["In 10²¹ V/m², Vzz comes out as +9.68 (asymmetry 0.01) at Ce. That isn't given as a value, since the f shell may be partly filled, and this calculation can't be relied on for which of its orbitals are filled.", "By Löwdin's projections, S1's p orbital along the axis of Vzz holds 1.54 electrons, and the two across it 1.52 each on average; S2's p orbital along the axis of Vzz holds 1.05 electrons, and the two across it 1.59 each on average. These counts move charge from anions to cations, so they compare only between sites with like neighbours, and to about 0.03 electron. In our tests such counts followed large changes of a gradient, but not always those of about 10%.", "The remaining notes are on the crystal's structure and ground state.", "The crystal lies 6 meV per atom above another structure of this formula, one built by analogy with a form of US₃, in space group P2_1/m.", "At its size, the gap in r²SCAN+rVV10 is typically 20 to 40% too narrow, by our tests, and can be under half the real one.", "Its Ce comes out tetravalent, with no moment, which is doubtful in a compound without N, O, F or Cl: in our tests Ce was trivalent in all 30 such compounds that had a gap and a measured structure, though most of their formulas ask for that. So the real crystal, if it exists, may have moments on Ce, and then a narrower gap or none, whatever the method's usual error."]}, "run_times": {"this_property": ["r²SCAN+rVV10 single point with electric field gradients (8 atoms, 192 k-points): 27 s on 4 vCPUs (Intel Xeon).", "r²SCAN+rVV10 single point (8 atoms, 192 k-points): 63 s on 4 vCPUs (Intel Xeon).", "Together these used 6.0 vCPU-minutes."]}}